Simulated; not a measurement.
{"formula": "C6H7N3O3", "space_group": "P2_12_12_1", "property": "point defect", "of": {"defect": "H vacancy", "site": ["H", "4a", 0.0538, 0.3836, 0.3714]}, "method": {"name": "DD-RSH-CAM supercell at one k-point, with the atoms held where r²SCAN+rVV10 left them after a search in PBEsol, and corrected for its size", "program": "VASP 6.6.1, with our DFT code for the band gap and the permittivities, and pydefect 0.10.1 for the correction"}, "notes": ["In our tests on nine oxides of Zn, Cd or main-group metals, DD-RSH-CAM's gap was always wider than the measured one, by 0.7 eV on average. So this gap may be too wide, and levels may lie nearer one edge or both than is given.", "The remaining notes are on the crystal's structure and ground state.", "In a crystal of molecules, the gap in r²SCAN+rVV10 was typically 35 to 45% narrower than by G₀W₀ in our tests."], "caution": "Some of these results are doubtful; see the notes after them.", "structure": {"cell": {"a": 5.675, "b": 7.044, "c": 17.011}, "sites": [["C", "4a", 0.0541, 0.0091, 0.1188], ["C", "4a", 0.0587, 0.1445, 0.1883], ["C", "4a", 0.0552, 0.8134, 0.4147], ["C", "4a", 0.14, 0.228, 0.808], ["C", "4a", 0.1767, 0.6575, 0.27], ["C", "4a", 0.1949, 0.1344, 0.8857], ["H", "4a", -0.0033, 0.9101, 0.461], ["H", "4a", 0.008, 0.1571, 0.7724], ["H", "4a", 0.0538, 0.3836, 0.3714], ["H", "4a", 0.0653, 0.1743, 0.9301], ["H", "4a", 0.2024, 0.1196, 0.2293], ["H", "4a", 0.1777, 0.6366, 0.2069], ["H", "4a", 0.2326, 0.9691, 0.1015], ["O", "4a", 0.0514, 0.6227, 0.4423], ["O", "4a", 0.1055, 0.3219, 0.148], ["O", "4a", 0.1265, 0.4304, 0.8097], ["N", "4a", -0.0277, 0.2234, 0.5324], ["N", "4a", 0.1011, 0.8298, 0.9241], ["N", "4a", 0.1868, 0.9266, 0.8715]], "relaxed_in": "r²SCAN+rVV10", "starting_structure": "a measured one from the Crystallography Open Database"}, "values": {"host_band_gap_eV": 7.84, "stable_charges": [1, 0, -1], "transition_levels": [{"charges": "+1/0", "above_valence_band_eV": 2.87, "below_conduction_band_eV": 4.97}, {"charges": "0/-1", "above_valence_band_eV": 5.22, "below_conduction_band_eV": 2.62}]}, "ground_state": {"method": "r²SCAN+rVV10", "program": "our DFT code", "energy_above_hull_meV_per_atom": 459, "magnetic_order": "none"}, "notes_on_the_results": {"notes": ["Charges from +3 to −1 were calculated, in a supercell of 152 atoms whose images lie 9.0 Å apart. There, at one mean-value k-point, away from Γ, VASP relaxed ten defect structures with PBEsol, and then, with r²SCAN+rVV10, the best at each charge that the defect held. A relaxation stops, often at its first step in the second functional, once it is predicted to gain under 4 meV more in the first or 8 meV in the second, and that gain is counted. One that runs out of steps may have up to 50 meV left. The size correction (after Kumagai and Oba) uses a static permittivity taken as 2.8 to 3.1 by axis. In our DFT code's perturbation theory with r²SCAN a polar vibration is too near zero in frequency to fix the permittivity, and that vibration is taken as real and very soft. Of three sites it is on the one that is lowest at a charge of +1, by 0.51 and 1.58 eV in PBEsol. Its other charges were started only there, and on another site its levels may differ. Of the seven sites that H has, only three were calculated.", "VASP then ran DD-RSH-CAM on three of the defect's structures and on the perfect cell, with the atoms held. Those are the states that were stable in r²SCAN or might become so, and the hybrid hasn't tested any other charge. The valence-band top is the perfect cell's highest level, moved by r²SCAN's step from its k-point to the true top, and the gap of 7.8 eV is DD-RSH-CAM's by our DFT code. DD-RSH-CAM's share of exact exchange falls from 100% at short range to 39% at long range, which is the inverse of the crystal's electronic permittivity, and is half way between at 0.4 Å.", "As the Fermi level rises through the gap, the defect's charge goes from +1 to 0, then −1. (+1/0) lies 2.87 eV above the valence-band top and 4.97 eV below the conduction-band bottom. (0/−1) lies 5.22 eV above the valence-band top and 2.62 eV below the conduction-band bottom.", "Counting from the valence-band top, the study from r²SCAN+rVV10's energies, in HSE06's gap of 5.2 eV, has (+1/0) at 1.46 eV; (0/−1) at 2.99 eV. That puts (+1/0) 3.75 eV and (0/−1) 2.22 eV below HSE06's conduction-band bottom.", "At a charge of +1, one H atom nearby moves 1.6 Å, into the empty site (so that the vacancy is then on that atom's site), and then has 1 C at 1.09 Å. At a charge of 0, with one unpaired electron and 70% of the atoms' spin on one C, one H atom nearby moves 1.4 Å, into the empty site (so that the vacancy is then on that atom's site), and then has 1 C at 1.08 Å. At a charge of −1, one H atom nearby moves 1.2 Å, to lie between two empty sites, and then has 1 C at 1.08 Å, while 2 other H atoms move 0.6 to 0.9 Å.", "At a charge of +1, DD-RSH-CAM leaves a force of 1.2 eV/Å, net of any in the perfect cell, on an atom, so that state might gain up to some tenths of an eV by relaxing.", "At a charge of +1 and 0 the vacancy has moved from the site that is named to a neighbouring one, which may be of another kind. Only the nearest neighbours are listed, so longer bonds may be left out.", "The remaining notes are on the crystal's structure and ground state.", "The crystal's relaxation moved far from the starting structure.", "Its volume ends 8% smaller than in the measured structure from which it began. The calculation leaves out thermal and zero-point expansion."], "on_the_method": {"known_error": "This sort of defect wasn't checked systematically, but donors' levels deeper than 0.1 eV were 0.4 eV from measured ones on average, and anion vacancies' 0.2 eV."}}, "run_times": {"this_property": ["Our DFT code, r²SCAN DFPT permittivity and Born charges with their ground state (76 atoms, 12 k-points, further k-points of its own for the field's response): 52 s on 16 vCPUs (Intel Xeon).", "Our DFT code, RPA@r²SCAN dielectric matrix at one q-point with its ground state (76 atoms, 2 k-points, 2,837 empty bands, 100 eV screening cutoff): 6.5 min on 16 vCPUs (Intel Xeon).", "Our DFT code, DD-RSH-CAM single point (76 atoms, 8 k-points): 4.0 min on 16 vCPUs (Intel Xeon).", "Our DFT code, DD-RSH-CAM's screened stand-in single point with band energies (76 atoms, 8 k-points, bands at 1 k-point): 6.3 min on 16 vCPUs (Intel Xeon).", "Our DFT code, r²SCAN single point (76 atoms, 12 k-points): 41 s on 4 vCPUs (Intel Xeon).", "Our DFT code, r²SCAN single point (76 atoms, 64 k-points): 64 s on 16 vCPUs (Intel Xeon).", "Our DFT code, r²SCAN single point with band energies, 4 runs (76 atoms): from 15 s (12 k-points, bands at 6 k-points) to 32 s (12 k-points, bands at 17 k-points) on 16 vCPUs (Intel Xeon), summing to 92 s.", "Our DFT code, HSE06 single point with band energies (76 atoms, 8 k-points, bands at 1 k-point): 2.8 min on 16 vCPUs (Intel Xeon).", "Our DFT code, r²SCAN DFPT Γ-point phonons, permittivity and Born charges with their ground state (76 atoms, 12 k-points, further k-points of its own for the field's response): 4.0 min on 16 vCPUs (Intel Xeon).", "pydefect, finite-size charge corrections, 11 runs: 1 to 4 s each on 4 vCPUs (AMD EPYC), summing to 25 s.", "Its runs, timed or not, include those on the perfect crystal, and the semilocal search for the defect's structures."]}}